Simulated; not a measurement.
{"material": "MoSi₂ on BeTe(001)", "family": "semiconductors under one contact", "design": {"semiconductor": "BeTe", "face": "(001)", "contact": "MoSi2"}, "name": "MoSi₂ on BeTe(001)", "semiconductor": "BeTe", "semiconductor_face": "(001)", "contact": "MoSi2", "contact_structure": "MoSi₂ type", "contact_space_group": "I4/mmm", "spin": "none, so any magnetic order is left out", "terminating_element": null, "segregated_element": null, "method": "Periodic cells of alternating semiconductor and contact, each with two interfaces and its own orientation of the contact, which takes the strain. The learned potential PET-MAD chose each cell's endings and arrangement. Our DFT code then relaxed all but the semiconductor's middle in r²SCAN (PAW, 480 eV). A barrier joins r²SCAN's Fermi level to the bulk's HSE06 band edges through the electrostatic potential in that middle, with spin–orbit coupling in the valence edge. It and the interface energy are means of the cell's two interfaces. The interface energy is against the bulk semiconductor and the strained contact, whose strain energy is the learned potential's, at the chemical potentials given, which are in the middle of any range that is left free, and against the pure element for any added atoms. That with no reservoir has each cell at the potentials that favour it least, of those that the two crystals allow. A relaxation has settled once its forces are under 0.12 eV/Å and the next step promises under 0.03 eV, or once they are under 0.35 eV/Å and two steps have gained under 0.03 eV.", "check_against_measurements": {"summary": "The calculated electron barriers were compared with 84 published values, for cleanly laid metals and a few silicides on 16 semiconductors, and their difference between two semiconductors under one contact was 0.42 eV off (root mean square), or 0.38 eV without two partly finished cases. Diamond, SiC, GaN and ZnO were then set aside, as their barriers had been 0.6 to 1.2 eV off in separate checks of changing the contact, and on the other eleven it was 0.30 eV off, against 0.58 eV for predicting none, with barriers that were 0.16 eV too low on average, and nearly 0.4 eV on ZnS, ZnTe and CdTe. The difference between two contacts on one III–V crystal was worse than predicting none, and so was that between two nitrides or other such compounds on Si or Ge. On Ge, counting a later comparison, six of the seven contacts that were calculated under 0.35 eV measure 0.49 to 0.60. The ordered alloys, InAs, GaSb, AlSb, AlP, BP, BAs, BeTe, CdSe, the polar faces of CdS, compound contacts on any of these but Si and Ge, hole barriers, interface energies and the effect of changing the face are unchecked.", "properties": {"electron barrier": {"bar": "missed, with an error in a change of 0.42 eV, against a bar of 0.40 and 1.50 for predicting no change, once two partly finished cases are counted", "least_change_taken_as_resolved": "0.45 eV"}}, "failed": {"a barrier's change between two contacts on one III–V crystal": "an error in a change of 0.22 eV, against a bar of 0.40 and 0.17 for predicting no change", "a barrier's change between two nitrides or other such compounds on Si or Ge": "an error in a change of 0.36 eV, against a bar of 0.40 and 0.26 for predicting no change"}}, "notes": ["every interface is clean and at 0 K; the search lets the outer 3 to 4 Å of each crystal mix, which for a reactive metal can take up most or all of the contact, as that may be only 11 Å thick", "the search is short and can miss the lowest arrangement, and the barriers have no image lowering or band bending", "the k-mesh is shifted to leave out the zone's centre, so states at a band's very edge aren't sampled; a negative barrier means that the Fermi level lies in the band, and its size is rough", "VASP supplied the band edges' small steps from the k-mesh to the true extrema, and the spin–orbit shift"], "caution": "Some of these results are doubtful; see the notes after them.", "electron_barrier_eV": 2.16, "hole_barrier_eV": 0.24, "hse06_band_gap_eV": 2.41, "interface_energy_J_per_m2": 2.32, "interface_energy_with_no_reservoir_J_per_m2": 2.62, "values_are": "means over the cells", "cells_without_a_result": 0, "barrier_standard_error_eV": 0.24, "barrier_standard_error_is": "from the difference between a cell's two interfaces", "chemical_potentials_against_the_elements_eV": {"Be": -0.47, "Te": -0.47, "Mo": -0.71, "Si": -0.35}, "cells": [{"contact_face": "(112)", "contact_strains_percent": [-0.9, -1.2], "area_angstrom2": 80.1, "formula": "Be40Mo27Si49Te45", "electron_barrier_eV": 2.3, "hole_barrier_eV": 0.11, "interface_energy_J_per_m2": 2.24, "rough_electron_barriers_at_the_semiconductors_upper_and_lower_faces_from_the_field_in_its_middle_eV": [1.97, 2.63], "k_mesh": [4, 4, 1], "largest_force_eV_per_angstrom": 0.116, "relaxation_settled": true, "thickest_mixed_layer_angstrom": 0.4, "contact_atoms": 76, "contact_atoms_over_3.6_angstrom_from_the_semiconductors": 50, "structure_from_the_learned_potential": {"lattice_angstrom": [[4.002, 8.005, 0.0], [-8.005, 4.002, 0.0], [1.056, 2.121, 38.129]], "species": ["Si", "Si", "Si", "Si", "Si", "Si", "Si", "Si", "Mo", "Mo", "Mo", "Mo", "Si", "Si", "Si", "Si", "Si", "Si", "Si", "Si", "Be", "Mo", "Mo", "Mo", "Be", "Te", "Te", "Te", "Te", "Te", "Be", "Be", "Be", "Te", "Te", "Te", "Te", "Te", "Be", "Be", "Be", "Be", "Be", "Te", "Te", "Te", "Te", "Te", "Be", "Be", "Be", "Be", "Be", "Te", "Te", "Te", "Te", "Te", "Be", "Be", "Be", "Be", "Be", "Te", "Te", "Te", "Te", "Te", "Be", "Be", "Be", "Be", "Be", "Te", "Te", "Te", "Te", "Te", "Be", "Be", "Be", "Be", "Be", "Te", "Te", "Te", "Te", "Te", "Be", "Be", "Be", "Be", "Be", "Te", "Te", "Te", "Te", "Te", "Be", "Be", "Be", "Be", "Te", "Te", "Te", "Te", "Te", "Be", "Si", "Mo", "Mo", "Mo", "Mo", "Si", "Si", "Si", "Si", "Si", "Si", "Si", "Si", "Mo", "Mo", "Mo", "Mo", "Si", "Si", "Si", "Si", "Si", "Si", "Si", "Si", "Mo", "Mo", "Mo", "Mo", "Si", "Si", "Si", "Si", "Si", "Si", "Si", "Si", "Mo", "Mo", "Mo", "Mo", "Si", "Si", "Si", "Si", "Si", "Si", "Si", "Si", "Mo", "Mo", "Mo", "Mo"], "cartesian_positions_angstrom": [[1.269, 6.679, -16.382], [-0.726, 2.677, -16.362], [-2.738, 8.691, -16.353], [-4.735, 4.7, -16.315], [-3.257, 2.647, -15.83], [-1.24, 6.661, -15.661], [-7.232, 4.686, -15.659], [-5.247, 8.672, -15.658], [0.26, 4.682, -15.081], [2.242, 8.722, -15.105], [-1.696, 10.665, -15.078], [-3.739, 6.663, -14.944], [-0.222, 8.665, -14.485], [-4.249, 10.708, -14.387], [-6.289, 6.715, -14.292], [-2.17, 4.708, -14.224], [1.288, 6.684, -13.818], [-2.709, 8.698, -13.781], [-0.797, 2.61, -13.734], [-4.875, 4.661, -13.699], [-3.334, 2.672, -13.488], [-5.195, 8.739, -13.161], [-1.164, 6.79, -13.129], [-7.281, 4.619, -13.125], [-1.688, 10.752, -12.577], [-3.728, 6.598, -12.024], [0.606, 5.365, -11.492], [-0.02, 9.44, -11.359], [-3.885, 10.479, -11.298], [-0.137, 2.299, -11.178], [-2.095, 2.005, -9.742], [-1.963, 10.01, -9.673], [1.978, 5.997, -9.582], [-5.957, 4.103, -8.552], [-2.058, 4.071, -8.558], [-2.023, 7.909, -8.551], [-5.937, 7.936, -8.471], [1.996, 8.028, -8.377], [-0.024, 3.997, -7.167], [-4.0, 3.998, -7.108], [-7.891, 3.994, -7.072], [-3.956, 8.018, -7.072], [-0.105, 8.018, -7.055], [-0.008, 10.016, -5.638], [-3.996, 6.0, -5.642], [-3.99, 10.011, -5.636], [0.01, 2.012, -5.664], [-0.015, 5.986, -5.663], [2.001, 6.004, -4.245], [-2.001, 2.001, -4.245], [-2.001, 6.004, -4.245], [-2.001, 10.006, -4.245], [-6.004, 6.004, -4.245], [2.001, 8.005, -2.83], [-2.001, 4.002, -2.83], [-2.001, 8.005, -2.83], [-6.004, 4.002, -2.83], [-6.004, 8.005, -2.83], [-4.002, 8.005, -1.415], [0.0, 0.0, -1.415], [0.0, 4.002, -1.415], [0.0, 8.005, -1.415], [-4.002, 4.002, -1.415], [-4.002, 10.006, 0.0], [0.0, 2.001, 0.0], [0.0, 6.004, 0.0], [0.0, 10.006, 0.0], [-4.002, 6.004, 0.0], [-2.001, 6.004, 1.415], [-2.001, 10.006, 1.415], [-6.004, 6.004, 1.415], [2.001, 6.004, 1.415], [-2.001, 2.001, 1.415], [-2.001, 8.005, 2.83], [-6.004, 4.002, 2.83], [-6.004, 8.005, 2.83], [2.001, 8.005, 2.83], [-2.001, 4.002, 2.83], [0.0, 4.002, 4.245], [0.0, 8.005, 4.245], [-4.002, 4.002, 4.245], [-4.002, 8.005, 4.245], [4.002, 8.005, 4.245], [-0.021, 5.985, 5.628], [-0.031, 10.046, 5.657], [-4.017, 5.984, 5.66], [-3.971, 10.002, 5.667], [0.032, 1.996, 5.694], [1.993, 5.958, 6.987], [-2.026, 2.137, 7.045], [-2.024, 5.906, 7.058], [-5.949, 5.966, 7.161], [-1.994, 10.085, 7.163], [1.916, 8.014, 8.262], [-1.966, 7.968, 8.414], [-5.989, 8.006, 8.506], [-2.119, 4.023, 8.556], [-6.076, 4.019, 8.764], [0.117, 7.679, 9.729], [-3.94, 8.325, 9.758], [-0.336, 0.28, 9.802], [-0.093, 3.92, 9.831], [-4.017, 10.41, 11.297], [0.471, 5.691, 11.343], [-0.704, 2.104, 11.393], [-3.564, 6.721, 11.541], [-0.49, 9.018, 11.561], [-5.685, 3.11, 11.254], [-4.731, 4.617, 12.649], [-5.239, 8.777, 13.264], [-7.185, 4.622, 13.279], [-1.24, 6.803, 13.302], [-3.19, 2.69, 13.31], [2.348, 8.767, 14.014], [0.323, 4.879, 14.027], [-1.667, 10.731, 14.059], [-3.689, 6.905, 14.123], [-6.287, 6.736, 14.348], [-2.17, 4.732, 14.406], [-4.236, 10.706, 14.546], [-0.196, 8.715, 14.553], [-4.688, 4.769, 15.21], [-0.7, 2.764, 15.278], [1.307, 6.778, 15.327], [-2.693, 8.787, 15.334], [-5.224, 8.747, 15.816], [-7.199, 4.771, 15.824], [-1.204, 6.755, 15.84], [-3.181, 2.774, 15.842], [0.302, 4.767, 16.563], [2.308, 8.766, 16.567], [-1.692, 10.772, 16.584], [-3.704, 6.769, 16.604], [-0.194, 8.774, 17.223], [-4.192, 10.771, 17.219], [-2.203, 4.772, 17.206], [-6.199, 6.764, 17.206], [-4.695, 4.784, 17.839], [-0.689, 2.777, 17.815], [-2.692, 8.783, 17.864], [1.312, 6.778, 17.851], [-1.194, 6.774, 18.514], [-5.199, 8.773, 18.506], [-3.195, 2.764, 18.486], [-7.202, 4.772, 18.496], [2.313, 8.781, 19.166], [-1.691, 10.785, 19.175], [0.313, 4.782, 19.166], [-3.692, 6.787, 19.175], [-2.184, 4.792, 19.771], [-6.188, 6.798, 19.808], [-0.188, 8.786, 19.814], [-4.187, 10.796, 19.821], [1.312, 6.781, 20.504], [-2.694, 8.784, 20.507], [-0.682, 2.786, 20.473], [-4.69, 4.794, 20.47], [-7.182, 4.795, 21.12], [-3.194, 2.784, 21.082], [-5.176, 8.793, 21.142], [-1.197, 6.8, 21.156]]}, "structure_relaxed_in_r2scan": {"lattice_angstrom": [[4.002, 8.005, 0.0], [-8.005, 4.002, 0.0], [1.007, 2.092, 38.151]], "species": ["Si", "Si", "Si", "Si", "Si", "Si", "Si", "Si", "Mo", "Mo", "Mo", "Mo", "Si", "Si", "Si", "Si", "Si", "Si", "Si", "Si", "Be", "Mo", "Mo", "Mo", "Be", "Te", "Te", "Te", "Te", "Te", "Be", "Be", "Be", "Te", "Te", "Te", "Te", "Te", "Be", "Be", "Be", "Be", "Be", "Te", "Te", "Te", "Te", "Te", "Be", "Be", "Be", "Be", "Be", "Te", "Te", "Te", "Te", "Te", "Be", "Be", "Be", "Be", "Be", "Te", "Te", "Te", "Te", "Te", "Be", "Be", "Be", "Be", "Be", "Te", "Te", "Te", "Te", "Te", "Be", "Be", "Be", "Be", "Be", "Te", "Te", "Te", "Te", "Te", "Be", "Be", "Be", "Be", "Be", "Te", "Te", "Te", "Te", "Te", "Be", "Be", "Be", "Be", "Te", "Te", "Te", "Te", "Te", "Be", "Si", "Mo", "Mo", "Mo", "Mo", "Si", "Si", "Si", "Si", "Si", "Si", "Si", "Si", "Mo", "Mo", "Mo", "Mo", "Si", "Si", "Si", "Si", "Si", "Si", "Si", "Si", "Mo", "Mo", "Mo", "Mo", "Si", "Si", "Si", "Si", "Si", "Si", "Si", "Si", "Mo", "Mo", "Mo", "Mo", "Si", "Si", "Si", "Si", "Si", "Si", "Si", "Si", "Mo", "Mo", "Mo", "Mo"], "cartesian_positions_angstrom": [[1.258, 6.659, -16.394], [-0.727, 2.661, -16.371], [-2.746, 8.675, -16.35], [-4.74, 4.682, -16.336], [-3.255, 2.631, -15.84], [-1.248, 6.651, -15.684], [-7.236, 4.67, -15.676], [-5.247, 8.672, -15.66], [0.249, 4.674, -15.104], [2.233, 8.707, -15.11], [-1.686, 10.641, -15.075], [-3.749, 6.646, -14.977], [-0.237, 8.624, -14.463], [-4.252, 10.697, -14.345], [-6.291, 6.709, -14.285], [-2.198, 4.672, -14.278], [1.269, 6.644, -13.857], [-2.733, 8.662, -13.77], [-0.742, 2.587, -13.756], [-4.883, 4.672, -13.747], [-3.388, 2.646, -13.524], [-5.202, 8.711, -13.164], [-1.211, 6.716, -13.158], [-7.29, 4.613, -13.123], [-1.674, 10.732, -12.623], [-3.757, 6.526, -12.049], [0.623, 5.439, -11.507], [0.046, 9.544, -11.324], [-3.855, 10.466, -11.29], [-0.139, 2.292, -11.17], [-2.077, 2.042, -9.718], [-1.92, 10.025, -9.689], [1.989, 6.022, -9.581], [-5.96, 4.094, -8.524], [-2.042, 4.093, -8.517], [-2.025, 7.939, -8.545], [-5.962, 7.955, -8.463], [1.996, 8.05, -8.365], [-0.021, 4.006, -7.122], [-3.993, 4.009, -7.084], [-7.904, 3.998, -7.057], [-3.967, 8.018, -7.069], [-0.093, 8.02, -7.047], [-0.01, 10.018, -5.641], [-3.998, 6.009, -5.646], [-3.995, 10.012, -5.641], [0.009, 2.013, -5.657], [-0.014, 6.001, -5.657], [2.001, 6.004, -4.245], [-2.001, 2.001, -4.245], [-2.001, 6.004, -4.245], [-2.001, 10.006, -4.245], [-6.004, 6.004, -4.245], [2.001, 8.005, -2.83], [-2.001, 4.002, -2.83], [-2.001, 8.005, -2.83], [-6.004, 4.002, -2.83], [-6.004, 8.005, -2.83], [-4.002, 8.005, -1.415], [0.0, 0.0, -1.415], [0.0, 4.002, -1.415], [0.0, 8.005, -1.415], [-4.002, 4.002, -1.415], [-4.002, 10.006, 0.0], [0.0, 2.001, 0.0], [0.0, 6.004, 0.0], [0.0, 10.006, 0.0], [-4.002, 6.004, 0.0], [-2.001, 6.004, 1.415], [-2.001, 10.006, 1.415], [-6.004, 6.004, 1.415], [2.001, 6.004, 1.415], [-2.001, 2.001, 1.415], [-2.001, 8.005, 2.83], [-6.004, 4.002, 2.83], [-6.004, 8.005, 2.83], [2.001, 8.005, 2.83], [-2.001, 4.002, 2.83], [0.0, 4.002, 4.245], [0.0, 8.005, 4.245], [-4.002, 4.002, 4.245], [-4.002, 8.005, 4.245], [4.002, 8.005, 4.245], [0.005, 5.993, 5.632], [-0.014, 10.046, 5.664], [-4.004, 5.985, 5.66], [-3.957, 10.004, 5.668], [0.048, 1.999, 5.688], [2.019, 5.967, 6.992], [-1.995, 2.129, 7.028], [-1.996, 5.913, 7.033], [-5.94, 5.955, 7.148], [-1.978, 10.097, 7.152], [1.968, 8.023, 8.279], [-1.967, 7.97, 8.404], [-5.948, 7.998, 8.5], [-2.063, 4.037, 8.532], [-6.021, 4.019, 8.762], [0.11, 7.722, 9.665], [-3.925, 8.276, 9.807], [-0.242, 0.253, 9.799], [-0.028, 3.925, 9.786], [-3.94, 10.331, 11.265], [0.528, 5.72, 11.374], [-0.632, 2.12, 11.336], [-3.388, 6.486, 11.426], [-0.415, 8.988, 11.583], [-5.608, 3.136, 11.358], [-4.763, 4.714, 12.716], [-5.292, 8.823, 13.291], [-7.204, 4.694, 13.285], [-1.237, 6.783, 13.319], [-3.267, 2.726, 13.297], [2.344, 8.843, 14.082], [0.3, 4.887, 14.061], [-1.712, 10.774, 14.072], [-3.72, 6.93, 14.022], [-6.308, 6.772, 14.367], [-2.188, 4.732, 14.416], [-4.247, 10.725, 14.513], [-0.253, 8.739, 14.533], [-4.722, 4.795, 15.228], [-0.728, 2.783, 15.315], [1.283, 6.817, 15.316], [-2.723, 8.788, 15.334], [-5.247, 8.762, 15.837], [-7.229, 4.775, 15.842], [-1.242, 6.761, 15.853], [-3.233, 2.778, 15.846], [0.276, 4.784, 16.572], [2.283, 8.789, 16.573], [-1.728, 10.787, 16.578], [-3.73, 6.774, 16.566], [-0.235, 8.779, 17.224], [-4.227, 10.772, 17.217], [-2.237, 4.777, 17.213], [-6.227, 6.772, 17.21], [-4.73, 4.782, 17.843], [-0.726, 2.772, 17.831], [-2.735, 8.768, 17.854], [1.272, 6.774, 17.851], [-1.234, 6.762, 18.513], [-5.235, 8.767, 18.517], [-3.23, 2.76, 18.498], [-7.233, 4.772, 18.514], [2.271, 8.763, 19.172], [-1.736, 10.764, 19.178], [0.269, 4.77, 19.18], [-3.732, 6.768, 19.19], [-2.234, 4.761, 19.777], [-6.232, 6.773, 19.812], [-0.236, 8.755, 19.815], [-4.233, 10.768, 19.827], [1.273, 6.757, 20.516], [-2.741, 8.759, 20.498], [-0.727, 2.761, 20.498], [-4.74, 4.76, 20.487], [-7.23, 4.761, 21.133], [-3.251, 2.742, 21.098], [-5.22, 8.755, 21.147], [-1.25, 6.754, 21.168]]}}, {"contact_face": "(001)", "contact_strains_percent": [-1.2, -1.2], "area_angstrom2": 80.1, "formula": "Be36Mo32Si64Te40", "electron_barrier_eV": 2.03, "hole_barrier_eV": 0.38, "interface_energy_J_per_m2": 2.4, "rough_electron_barriers_at_the_semiconductors_upper_and_lower_faces_from_the_field_in_its_middle_eV": [1.67, 2.39], "k_mesh": [4, 4, 1], "largest_force_eV_per_angstrom": 0.104, "relaxation_settled": true, "thickest_mixed_layer_angstrom": 0.0, "contact_atoms": 96, "contact_atoms_over_3.6_angstrom_from_the_semiconductors": 76, "structure_from_the_learned_potential": {"lattice_angstrom": [[4.002, 8.005, 0.0], [-8.005, 4.002, 0.0], [-2.033, 5.225, 39.015]], "species": ["Si", "Si", "Si", "Si", "Si", "Si", "Si", "Si", "Mo", "Mo", "Mo", "Mo", "Mo", "Mo", "Mo", "Mo", "Si", "Si", "Si", "Si", "Si", "Si", "Si", "Si", "Be", "Te", "Te", "Te", "Te", "Te", "Be", "Be", "Be", "Be", "Te", "Te", "Te", "Te", "Te", "Be", "Be", "Be", "Be", "Be", "Te", "Te", "Te", "Te", "Te", "Be", "Be", "Be", "Be", "Be", "Te", "Te", "Te", "Te", "Te", "Be", "Be", "Be", "Be", "Be", "Te", "Te", "Te", "Te", "Te", "Be", "Be", "Be", "Be", "Be", "Te", "Te", "Te", "Te", "Te", "Be", "Be", "Be", "Be", "Be", "Te", "Te", "Te", "Te", "Te", "Be", "Be", "Be", "Be", "Be", "Te", "Te", "Te", "Te", "Te", "Be", "Si", "Si", "Si", "Si", "Si", "Si", "Si", "Si", "Mo", "Mo", "Mo", "Mo", "Mo", "Mo", "Mo", "Mo", "Si", "Si", "Si", "Si", "Si", "Si", "Si", "Si", "Si", "Si", "Si", "Si", "Si", "Si", "Si", "Si", "Mo", "Mo", "Mo", "Mo", "Mo", "Mo", "Mo", "Mo", "Si", "Si", "Si", "Si", "Si", "Si", "Si", "Si", "Si", "Si", "Si", "Si", "Si", "Si", "Si", "Si", "Mo", "Mo", "Mo", "Mo", "Mo", "Mo", "Mo", "Mo", "Si", "Si", "Si", "Si", "Si", "Si", "Si", "Si"], "cartesian_positions_angstrom": [[-5.225, 3.999, -16.323], [-4.233, 11.011, -16.312], [0.764, 6.028, -16.323], [-3.248, 8.02, -16.312], [-0.211, 9.024, -16.318], [-2.227, 5.03, -16.321], [1.75, 3.02, -16.307], [-1.213, 2.012, -16.304], [-4.251, 6.012, -15.062], [2.765, 5.02, -15.045], [-3.206, 3.025, -15.058], [-7.215, 4.995, -15.052], [-2.224, 10.0, -15.054], [-1.241, 7.046, -15.069], [1.786, 8.023, -15.018], [-0.247, 4.037, -15.015], [-5.226, 3.947, -13.816], [0.714, 6.075, -13.764], [-4.215, 11.005, -13.728], [-3.246, 8.005, -13.731], [-6.254, 7.038, -13.762], [-2.224, 5.037, -13.762], [-1.187, 2.002, -13.711], [-0.2, 9.031, -13.71], [0.188, 3.878, -12.389], [-3.571, 6.022, -11.735], [-3.987, 9.905, -11.325], [-0.253, 1.824, -11.305], [-4.141, 2.115, -11.302], [0.234, 5.938, -11.164], [-1.929, 6.039, -9.918], [-2.167, 1.987, -9.871], [-2.051, 10.046, -9.826], [2.174, 5.992, -9.737], [-5.959, 7.92, -8.543], [-6.004, 4.077, -8.553], [-2.022, 4.029, -8.508], [-2.022, 7.992, -8.48], [2.002, 8.03, -8.415], [0.073, 4.009, -7.131], [-4.075, 4.014, -7.108], [-4.065, 7.992, -7.067], [-7.926, 4.007, -7.082], [-0.011, 7.996, -7.045], [-0.002, 10.015, -5.657], [-4.007, 5.992, -5.642], [-3.998, 10.006, -5.65], [0.009, 2.016, -5.661], [-0.006, 5.988, -5.655], [2.001, 6.004, -4.245], [-2.001, 2.001, -4.245], [-2.001, 6.004, -4.245], [-2.001, 10.006, -4.245], [-6.004, 6.004, -4.245], [2.001, 8.005, -2.83], [-2.001, 4.002, -2.83], [-2.001, 8.005, -2.83], [-6.004, 4.002, -2.83], [-6.004, 8.005, -2.83], [-4.002, 8.005, -1.415], [0.0, 0.0, -1.415], [0.0, 4.002, -1.415], [0.0, 8.005, -1.415], [-4.002, 4.002, -1.415], [-4.002, 10.006, 0.0], [0.0, 2.001, 0.0], [0.0, 6.004, 0.0], [0.0, 10.006, 0.0], [-4.002, 6.004, 0.0], [-2.001, 6.004, 1.415], [-2.001, 10.006, 1.415], [-6.004, 6.004, 1.415], [2.001, 6.004, 1.415], [-2.001, 2.001, 1.415], [-2.001, 8.005, 2.83], [-6.004, 4.002, 2.83], [-6.004, 8.005, 2.83], [2.001, 8.005, 2.83], [-2.001, 4.002, 2.83], [0.0, 4.002, 4.245], [0.0, 8.005, 4.245], [-4.002, 4.002, 4.245], [-4.002, 8.005, 4.245], [4.002, 8.005, 4.245], [-0.013, 6.004, 5.682], [-0.001, 10.018, 5.659], [-3.981, 5.999, 5.684], [-4.025, 10.0, 5.608], [0.007, 1.994, 5.682], [-2.057, 10.009, 7.033], [2.019, 5.95, 7.094], [-2.019, 1.979, 7.116], [-5.965, 6.011, 7.113], [-1.999, 6.012, 7.16], [-1.912, 3.965, 8.504], [2.137, 7.894, 8.451], [-1.957, 8.15, 8.494], [-6.05, 3.995, 8.482], [1.948, 3.988, 8.5], [-3.967, 3.725, 9.673], [1.73, 7.332, 10.976], [-5.262, 8.2, 10.985], [-3.274, 2.097, 11.04], [-2.234, 9.088, 10.99], [-4.314, 5.37, 11.072], [-7.215, 4.232, 11.015], [-0.266, 3.284, 11.064], [-1.28, 6.294, 11.114], [-4.251, 10.234, 12.256], [-5.244, 3.209, 12.309], [-1.236, 1.262, 12.31], [0.736, 5.268, 12.307], [-6.28, 6.242, 12.338], [-2.278, 4.25, 12.364], [-3.28, 7.231, 12.374], [-0.25, 8.227, 12.392], [-3.247, 2.233, 13.593], [1.774, 7.243, 13.581], [-5.277, 8.256, 13.585], [-7.251, 4.216, 13.581], [-4.286, 5.222, 13.603], [-0.269, 3.267, 13.596], [-2.264, 9.251, 13.588], [-1.269, 6.229, 13.619], [-6.271, 6.244, 14.902], [-5.262, 3.228, 14.901], [-2.269, 4.241, 14.907], [-1.254, 1.241, 14.896], [-4.26, 10.24, 14.886], [-3.27, 7.243, 14.915], [-0.259, 8.241, 14.914], [0.741, 5.251, 14.899], [-0.261, 3.243, 16.2], [-7.264, 4.236, 16.195], [-4.269, 5.237, 16.209], [-3.26, 2.24, 16.208], [1.749, 7.242, 16.2], [-5.267, 8.248, 16.201], [-2.265, 9.245, 16.206], [-1.261, 6.239, 16.212], [-6.266, 6.242, 17.484], [-5.265, 3.239, 17.487], [-2.263, 4.24, 17.488], [-1.26, 1.238, 17.484], [-4.263, 10.245, 17.483], [-3.264, 7.242, 17.488], [-0.26, 8.242, 17.487], [0.741, 5.242, 17.485], [-0.261, 3.239, 18.809], [-7.266, 4.242, 18.808], [-4.264, 5.241, 18.811], [-3.265, 2.239, 18.81], [1.739, 7.242, 18.809], [-5.264, 8.244, 18.808], [-2.264, 9.244, 18.809], [-1.262, 6.241, 18.811], [-2.262, 4.238, 20.092], [-1.265, 1.238, 20.089], [-6.262, 6.243, 20.087], [-5.266, 3.242, 20.092], [-0.264, 8.243, 20.091], [0.74, 5.239, 20.091], [-4.264, 10.246, 20.087], [-3.26, 7.242, 20.094], [-0.261, 3.232, 21.392], [-7.274, 4.248, 21.39], [-4.258, 5.243, 21.397], [-3.267, 2.237, 21.395], [1.732, 7.243, 21.395], [-5.256, 8.244, 21.391], [-2.267, 9.246, 21.392], [-1.259, 6.235, 21.395]]}, "structure_relaxed_in_r2scan": {"lattice_angstrom": [[4.002, 8.005, 0.0], [-8.005, 4.002, 0.0], [-2.044, 5.256, 38.995]], "species": ["Si", "Si", "Si", "Si", "Si", "Si", "Si", "Si", "Mo", "Mo", "Mo", "Mo", "Mo", "Mo", "Mo", "Mo", "Si", "Si", "Si", "Si", "Si", "Si", "Si", "Si", "Be", "Te", "Te", "Te", "Te", "Te", "Be", "Be", "Be", "Be", "Te", "Te", "Te", "Te", "Te", "Be", "Be", "Be", "Be", "Be", "Te", "Te", "Te", "Te", "Te", "Be", "Be", "Be", "Be", "Be", "Te", "Te", "Te", "Te", "Te", "Be", "Be", "Be", "Be", "Be", "Te", "Te", "Te", "Te", "Te", "Be", "Be", "Be", "Be", "Be", "Te", "Te", "Te", "Te", "Te", "Be", "Be", "Be", "Be", "Be", "Te", "Te", "Te", "Te", "Te", "Be", "Be", "Be", "Be", "Be", "Te", "Te", "Te", "Te", "Te", "Be", "Si", "Si", "Si", "Si", "Si", "Si", "Si", "Si", "Mo", "Mo", "Mo", "Mo", "Mo", "Mo", "Mo", "Mo", "Si", "Si", "Si", "Si", "Si", "Si", "Si", "Si", "Si", "Si", "Si", "Si", "Si", "Si", "Si", "Si", "Mo", "Mo", "Mo", "Mo", "Mo", "Mo", "Mo", "Mo", "Si", "Si", "Si", "Si", "Si", "Si", "Si", "Si", "Si", "Si", "Si", "Si", "Si", "Si", "Si", "Si", "Mo", "Mo", "Mo", "Mo", "Mo", "Mo", "Mo", "Mo", "Si", "Si", "Si", "Si", "Si", "Si", "Si", "Si"], "cartesian_positions_angstrom": [[-5.201, 3.966, -16.272], [-4.214, 11.001, -16.27], [0.765, 6.0, -16.274], [-3.251, 7.995, -16.279], [-0.209, 9.008, -16.274], [-2.228, 5.008, -16.277], [1.765, 2.997, -16.244], [-1.185, 1.98, -16.258], [-4.218, 5.988, -14.993], [2.763, 5.007, -14.995], [-3.19, 2.962, -14.991], [-7.188, 4.976, -14.988], [-2.238, 9.968, -15.009], [-1.228, 7.035, -15.037], [1.801, 8.006, -14.945], [-0.271, 4.01, -14.931], [-5.209, 3.908, -13.787], [0.668, 6.067, -13.71], [-4.218, 10.989, -13.684], [-3.236, 7.978, -13.7], [-6.224, 7.032, -13.723], [-2.186, 5.074, -13.744], [-1.092, 1.93, -13.65], [-0.215, 8.985, -13.682], [0.122, 3.87, -12.392], [-3.627, 6.062, -11.762], [-4.019, 9.927, -11.305], [-0.177, 1.806, -11.244], [-4.098, 2.095, -11.31], [0.226, 5.925, -11.147], [-1.933, 6.05, -9.904], [-2.126, 1.988, -9.857], [-2.047, 10.072, -9.838], [2.149, 6.018, -9.699], [-5.958, 7.944, -8.533], [-6.001, 4.07, -8.547], [-2.037, 4.035, -8.526], [-2.034, 8.012, -8.509], [1.998, 8.045, -8.407], [0.068, 4.022, -7.126], [-4.074, 4.01, -7.098], [-4.06, 8.006, -7.062], [-7.93, 4.007, -7.072], [-0.019, 8.007, -7.046], [-0.002, 10.016, -5.658], [-4.004, 6.0, -5.653], [-3.998, 10.01, -5.648], [0.008, 2.022, -5.669], [-0.012, 5.999, -5.662], [2.001, 6.004, -4.245], [-2.001, 2.001, -4.245], [-2.001, 6.004, -4.245], [-2.001, 10.006, -4.245], [-6.004, 6.004, -4.245], [2.001, 8.005, -2.83], [-2.001, 4.002, -2.83], [-2.001, 8.005, -2.83], [-6.004, 4.002, -2.83], [-6.004, 8.005, -2.83], [-4.002, 8.005, -1.415], [0.0, 0.0, -1.415], [0.0, 4.002, -1.415], [0.0, 8.005, -1.415], [-4.002, 4.002, -1.415], [-4.002, 10.006, 0.0], [0.0, 2.001, 0.0], [0.0, 6.004, 0.0], [0.0, 10.006, 0.0], [-4.002, 6.004, 0.0], [-2.001, 6.004, 1.415], [-2.001, 10.006, 1.415], [-6.004, 6.004, 1.415], [2.001, 6.004, 1.415], [-2.001, 2.001, 1.415], [-2.001, 8.005, 2.83], [-6.004, 4.002, 2.83], [-6.004, 8.005, 2.83], [2.001, 8.005, 2.83], [-2.001, 4.002, 2.83], [0.0, 4.002, 4.245], [0.0, 8.005, 4.245], [-4.002, 4.002, 4.245], [-4.002, 8.005, 4.245], [4.002, 8.005, 4.245], [-0.006, 6.0, 5.673], [-0.001, 10.025, 5.683], [-3.985, 5.985, 5.694], [-4.012, 9.996, 5.621], [0.014, 1.999, 5.688], [-2.05, 9.969, 7.041], [2.021, 5.973, 7.059], [-2.001, 2.009, 7.104], [-5.971, 5.998, 7.116], [-1.994, 6.001, 7.113], [-1.874, 3.973, 8.534], [2.118, 7.919, 8.43], [-1.924, 8.078, 8.522], [-6.058, 3.969, 8.489], [1.966, 4.014, 8.476], [-3.962, 3.738, 9.674], [1.761, 7.323, 10.915], [-5.283, 8.25, 10.942], [-3.287, 2.096, 11.047], [-2.202, 9.091, 10.983], [-4.308, 5.381, 11.088], [-7.199, 4.208, 10.973], [-0.307, 3.311, 11.01], [-1.301, 6.339, 11.043], [-4.252, 10.257, 12.189], [-5.235, 3.213, 12.28], [-1.237, 1.272, 12.236], [0.738, 5.262, 12.223], [-6.298, 6.247, 12.288], [-2.298, 4.268, 12.326], [-3.296, 7.263, 12.34], [-0.238, 8.223, 12.367], [-3.238, 2.249, 13.567], [1.776, 7.251, 13.543], [-5.289, 8.257, 13.549], [-7.243, 4.224, 13.547], [-4.299, 5.234, 13.574], [-0.29, 3.288, 13.557], [-2.247, 9.264, 13.569], [-1.29, 6.228, 13.574], [-6.273, 6.252, 14.876], [-5.261, 3.24, 14.881], [-2.274, 4.251, 14.881], [-1.258, 1.246, 14.876], [-4.263, 10.246, 14.875], [-3.273, 7.254, 14.891], [-0.258, 8.245, 14.894], [0.738, 5.257, 14.876], [-0.263, 3.247, 16.172], [-7.27, 4.245, 16.171], [-4.27, 5.249, 16.185], [-3.263, 2.245, 16.185], [1.747, 7.244, 16.175], [-5.273, 8.258, 16.178], [-2.27, 9.251, 16.187], [-1.259, 6.248, 16.188], [-6.268, 6.249, 17.467], [-5.266, 3.248, 17.47], [-2.266, 4.247, 17.472], [-1.263, 1.246, 17.467], [-4.266, 10.251, 17.471], [-3.266, 7.248, 17.47], [-0.262, 8.25, 17.472], [0.737, 5.248, 17.471], [-0.264, 3.245, 18.818], [-7.268, 4.248, 18.816], [-4.266, 5.249, 18.819], [-3.264, 2.245, 18.82], [1.737, 7.248, 18.819], [-5.266, 8.248, 18.817], [-2.264, 9.249, 18.821], [-1.261, 6.247, 18.822], [-2.264, 4.248, 20.107], [-1.267, 1.244, 20.104], [-6.264, 6.251, 20.102], [-5.267, 3.249, 20.11], [-0.266, 8.248, 20.116], [0.739, 5.245, 20.112], [-4.267, 10.246, 20.104], [-3.261, 7.247, 20.116], [-0.266, 3.238, 21.404], [-7.274, 4.253, 21.397], [-4.262, 5.248, 21.403], [-3.27, 2.246, 21.411], [1.732, 7.247, 21.413], [-5.255, 8.246, 21.41], [-2.268, 9.252, 21.4], [-1.252, 6.245, 21.414]]}}], "notes_on_the_results": {"notes": ["in cells 1 and 2 the two interfaces together are rich in the semiconductor's anions, as the search could choose among a face's endings and add atoms; a real contact with fewer to draw on could have another barrier", "at hole barriers under 0.00 eV the Fermi level is inside r²SCAN's own valence band, whose holes may hold the barrier up", "the search could add or remove atoms at the chemical potentials given, as if from a reservoir, and the interface energy includes what that gained; had the two crystals been their only source, with pure elements left over, the same cells would give 2.62 J/m², or less if those elements reacted in turn"]}, "run_times": ["structure search with the learned potential PET-MAD, 4 runs (136 to 179 atoms): 409 to 580 s each on 16 vCPUs (Intel Xeon).", "r²SCAN relaxation in our DFT code, 2 runs (161 to 172 atoms): 187 to 382 s each on 16 vCPUs (AMD EPYC, Intel Xeon).", "r²SCAN single point in our DFT code (161 atoms): 1,086 s on 16 vCPUs (AMD EPYC).", "r²SCAN single point in our DFT code (172 atoms): 222 s on 16 vCPUs (AMD EPYC)."]}